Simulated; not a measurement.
{"formula": "MgZrCoNi", "space_group": "F-43m", "property": "relaxed structure and formation energy", "method": {"name": "r²SCAN", "program": "dft", "known_error": "On magnetic metals in our tests, it missed measured formation enthalpies by 0.08 eV per atom and volumes by 2% on average. Its competing phases and elements may have used any of our builds. Put on one zero, their energies agreed within 0.13 meV per atom in nine of ten, but about one magnetic run in fifty ended in another state."}, "notes": ["A learned potential took the relaxation's first steps, and DFT finished it. No distortion of lower symmetry was looked for, except any that an order of spins or orbitals brings, so the crystal may be unstable against one.", "The hull is built from a list of measured and predicted phases of these elements, in the same method. Most of those were relaxed by a learned potential and then loosely by DFT, which in a few left the potential's cell as it was.", "In our tests the cohesive energies of 22 transition metals missed by 0.4 eV per atom on average, and a compound carries its elements' errors in proportion.", "The states at the Fermi level are averaged over about 0.1 eV.", "Our list of phases has no other structure of this formula, so none was compared.", "r²SCAN puts the magnetic metals Cr, Fe and Co too low in energy beside many of their compounds, so one that has been made can seem unstable, most of all where that element is among its competing phases. In our tests, the formation energies of CoSb, Co₂P, Zr₂Co, HfCo₂, FeGe, FeSi and Cr₃Si lay about 0.1 to 0.2 eV per atom above measured ones, but those of Pt's alloys with Cr or Fe (CrPt₃, FePt, FePt₃ and Fe₃Pt) lay about as far below.", "r²SCAN can give a metal moments that are too large, or that the real one lacks, and can choose the wrong order."], "values": {"formation_energy_eV_per_atom": -0.233, "energy_above_hull_meV_per_atom": 36, "cohesive_energy_eV_per_atom": 4.43, "band_gap_eV": 0.0, "states_at_fermi_level_per_eV_per_atom": 0.42, "unenhanced_sommerfeld_coefficient_mJ_per_K2_per_mol_of_atoms": 0.99, "density_g_per_cm3": 6.41, "volume_Å3_per_atom": 15.09, "magnetic_order": "antiferromagnetic", "kind_of_order_is_decided_in_this_method": true, "net_moment_μB_per_formula_unit": 0.0, "dimensions_of_bonding": 3, "is_polar": false, "nearest_neighbours_Å": {"Mg–Co": 2.7, "Mg–Ni": 2.7, "Zr–Co": 2.7}, "neighbours": {"Mg": "4 Co at 2.70 Å, 4 Ni at 2.70 Å and 6 Zr at 3.11 Å", "Zr": "4 Co at 2.70 Å, 4 Ni at 2.70 Å and 6 Mg at 3.11 Å", "Co": "4 Mg at 2.70 Å, 4 Zr at 2.70 Å and 6 Ni at 3.11 Å", "Ni": "4 Mg at 2.70 Å, 4 Zr at 2.70 Å and 6 Co at 3.11 Å"}, "lowest_mixture_of_other_formulas": [{"formula": "MgZrNi4", "space_group": "F-43m", "share_of_atoms": 0.375, "formation_energy_eV_per_atom": -0.383, "structure_is_by_analogy": true}, {"formula": "ZrCo", "space_group": "Pm-3m", "share_of_atoms": 0.331, "formation_energy_eV_per_atom": -0.318, "structure_is_from": "the Materials Project"}, {"formula": "Mg", "share_of_atoms": 0.188}, {"formula": "Zr6Co23", "space_group": "Fm-3m", "share_of_atoms": 0.107, "formation_energy_eV_per_atom": -0.195, "structure_is_from": "the Materials Project"}], "energy_above_that_mixture_meV_per_atom": 36}, "structure": {"cell": {"a": 6.227}, "sites": [["Mg", "4a", 0, 0, 0], ["Zr", "4b", 0.5, 0.5, 0.5], ["Co", "4c", 0.25, 0.25, 0.25], ["Ni", "4d", 0.75, 0.75, 0.75]], "relaxed_in": "r²SCAN", "before_relaxation": {"source": "a calculated one from the Alexandria database", "space_group": "F-43m", "cell": {"a": 6.229}, "sites": [["Mg", "4a", 0, 0, 0], ["Zr", "4b", 0.5, 0.5, 0.5], ["Co", "4c", 0.25, 0.25, 0.25], ["Ni", "4d", 0.75, 0.75, 0.75]]}}, "notes_on_the_results": {"notes": ["The formation energy is relative to hcp Mg, ω-Zr (lower in r²SCAN than its usual form), ferromagnetic fcc Co (lower in r²SCAN than its usual form) and ferromagnetic fcc Ni."]}, "run_times": {"relaxation_and_ground_state": ["The learned potential PET-OMat, first guess at the structure, which DFT may not use (4 atoms): 13 s on 4 vCPUs (AMD EPYC).", "r²SCAN single point, 8 runs: from 4 s (4 atoms, 8×8×8 k-mesh, light settings) to 48 s (8 atoms, 720 k-points, spin-polarised) on 4 vCPUs (AMD EPYC), summing to 2.2 min.", "r²SCAN relaxation (4 atoms, 9×9×9 k-mesh, spin-polarised, 5 steps): 18 s on 4 vCPUs (AMD EPYC).", "r²SCAN relaxation (4 atoms, 15×15×15 k-mesh, spin-polarised, 4 steps): 13 s on 16 vCPUs (AMD EPYC).", "r²SCAN single point with band energies (8 atoms, 720 k-points, bands at 186 k-points, spin-polarised): 27 s on 16 vCPUs (AMD EPYC).", "Together these used 22 vCPU-minutes."]}}